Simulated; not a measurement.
{"formula": "C9H4Cl6O4", "space_group": "P2_1", "property": "relaxed structure and formation energy", "method": {"name": "r²SCAN+rVV10", "program": "dft", "known_error": "On molecular and organic crystals with hydrogen in our tests, none with a Hubbard U, it put 14 formation energies 0.1 eV per atom below their measured enthalpies, and made volumes 5% too small, on average. Its competing phases and elements may have used any of our builds. Put on one zero, their energies agreed within 0.13 meV per atom in nine of ten, but about one magnetic run in fifty ended in another state."}, "notes": ["The hull is built from a list of measured and predicted phases of these elements, in the same method. Most of those were relaxed by a learned potential and then loosely by DFT, which in a few left the potential's cell as it was.", "The cohesive energy is relative to free atoms, and not to free molecules.", "An organic compound can lie far above the hull and still keep, since its bonds change only over high barriers.", "The groups are judged by their atoms' distances, and leave out bonds to metals.", "A label such as C1 counts that element's sites, in the structure's order.", "The formation energy is relative to graphite, H₂ molecules, O₂ molecules and Cl₂ molecules.", "Our list of phases has no other structure of this formula, so none was compared.", "In a crystal of molecules, the gap in r²SCAN+rVV10 was typically 35 to 45% narrower than by G₀W₀ in our tests."], "structure": {"cell": {"a": 7.356, "b": 7.81, "c": 11.836, "beta": 101.8}, "sites": [["C", "2a", 0.0825, 0, 0.287], ["C", "2a", 0.1672, 0.978, 0.1015], ["C", "2a", 0.1854, 0.1045, 0.2064], ["C", "2a", 0.1943, 0.8004, 0.1648], ["C", "2a", 0.2224, 0.8478, 0.2943], ["C", "2a", 0.3057, 0.0168, 0.0273], ["C", "2a", 0.341, 0.6901, 0.1289], ["C", "2a", 0.382, 0.0981, 0.2785], ["C", "2a", 0.4035, 0.9457, 0.3321], ["H", "2a", 0.0271, 0.9894, 0.05], ["H", "2a", 0.0636, 0.7307, 0.1403], ["H", "2a", 0.3351, 0.1136, 0.8839], ["H", "2a", 0.3759, 0.5664, -0.0049], ["O", "2a", 0.2351, 0.093, 0.9294], ["O", "2a", 0.2768, 0.6329, 0.0237], ["O", "2a", 0.4702, 0.9797, 0.0583], ["O", "2a", 0.4951, 0.659, 0.1862], ["Cl", "2a", 0.0825, 0.1002, 0.4206], ["Cl", "2a", 0.0963, 0.3091, 0.1679], ["Cl", "2a", 0.1488, 0.4454, 0.7765], ["Cl", "2a", 0.1861, 0.6767, 0.3819], ["Cl", "2a", 0.4138, 0.3693, 0.572], ["Cl", "2a", 0.4649, 0.7604, 0.715]], "relaxed_in": "r²SCAN+rVV10", "before_relaxation": {"source": "a measured one from the Crystallography Open Database", "space_group": "P2_1", "cell": {"a": 7.499, "b": 7.924, "c": 11.873, "beta": 101.65}, "sites": [["C", "2a", 0.0867, 0, 0.2889], ["C", "2a", 0.1678, 0.9804, 0.103], ["C", "2a", 0.1853, 0.1035, 0.2081], ["C", "2a", 0.1944, 0.8041, 0.1652], ["C", "2a", 0.2233, 0.8497, 0.2947], ["C", "2a", 0.3045, 0.0202, 0.0287], ["C", "2a", 0.3403, 0.6942, 0.1296], ["C", "2a", 0.3791, 0.0974, 0.2792], ["C", "2a", 0.4015, 0.9473, 0.3318], ["H", "2a", 0.0418, 0.9877, 0.0554], ["H", "2a", 0.0763, 0.7418, 0.1443], ["H", "2a", 0.315, 0.1035, 0.894], ["H", "2a", 0.354, 0.5935, 0], ["O", "2a", 0.2326, 0.0931, 0.9304], ["O", "2a", 0.2758, 0.637, 0.0244], ["O", "2a", 0.4669, 0.9882, 0.0592], ["O", "2a", 0.4905, 0.6649, 0.1855], ["Cl", "2a", 0.0878, 0.0977, 0.4225], ["Cl", "2a", 0.0975, 0.3061, 0.171], ["Cl", "2a", 0.1417, 0.4472, 0.7731], ["Cl", "2a", 0.1887, 0.6808, 0.3824], ["Cl", "2a", 0.4162, 0.372, 0.5736], ["Cl", "2a", 0.4692, 0.7578, 0.7146]]}}, "values": {"formation_energy_eV_per_atom": -0.434, "energy_above_hull_meV_per_atom": 182, "cohesive_energy_eV_per_atom": 4.69, "band_gap_eV": 3.93, "gap_is_direct": false, "least_direct_gap_eV": 3.95, "density_g_per_cm3": 1.94, "volume_Å3_per_atom": 14.47, "magnetic_order": "none", "covalent_groups_of_non_metals_per_formula_unit": {"C9H4Cl6O4": 1}, "dimensions_of_bonding": 0, "is_polar": true, "nearest_neighbours_Å": {"H–O": 1.01, "C–H": 1.09, "C–O": 1.22, "C–C": 1.34, "C–Cl": 1.68}, "neighbours": {"C1": "2 C at 1.56 Å (92° apart) and 2 Cl at 1.76 and 1.77 Å", "C2 and C4": "1 H at 1.09 Å and 3 C at 1.51 to 1.57 Å", "C3 and C5": "3 C at 1.52 to 1.57 Å and 1 Cl at 1.75 Å", "C6 and C7": "2 O at 1.22 to 1.32 Å (124 to 125° apart) and 1 C at 1.51 Å", "C8 and C9": "2 C (1 at 1.34 and 1 at 1.52 Å) (107° apart) and 1 Cl at 1.68 to 1.69 Å", "H1 and H2": "1 C at 1.09 Å", "H3 and H4": "1 O at 1.01 Å, facing 1 O at 1.56 to 1.67 Å (O–H···O 174 to 176°)", "O1 and O2": "1 H at 1.01 Å and 1 C at 1.31 to 1.32 Å", "O3 and O4": "1 C at 1.22 to 1.23 Å", "Cl1, Cl2, Cl3, Cl4, Cl5 and Cl6": "1 C at 1.68 to 1.77 Å"}, "lowest_mixture_of_other_formulas": [{"formula": "HCl", "space_group": "Cmc2_1", "share_of_atoms": 0.348, "formation_energy_eV_per_atom": -0.632, "structure_is_from": "the Materials Project"}, {"formula": "C", "share_of_atoms": 0.275}, {"formula": "CO2", "space_group": "Pa-3", "share_of_atoms": 0.261, "formation_energy_eV_per_atom": -1.384, "structure_is_from": "the Materials Project"}, {"formula": "C2Cl6", "space_group": "Pnma", "share_of_atoms": 0.116, "formation_energy_eV_per_atom": -0.301, "structure_is_from": "the Materials Project"}], "energy_above_that_mixture_meV_per_atom": 182}, "measured": ["Measured at 173 K: a = 7.499 Å, b = 7.924 Å, c = 11.873 Å and β = 101.65° (Bolte et al., Acta Crystallographica C, 2000; COD 2011572). The relaxed volume is 3.7% smaller. In the measured cell, the relaxed fractional coordinates put every atom but H within 0.06 Å of its measured place, and every H within 0.28 Å. A measured place of H is often rough, above all where it was found with X-rays, which hardly see H and put it too near the atom that it is bonded to.", "Measured: volume 15.02 Å³/atom (173 K, diffraction)."], "notes_on_the_results": {"notes": ["DFT reaches this structure both by itself and after a learned potential has taken the relaxation's first steps. No distortion of lower symmetry was looked for, except any that an order of spins or orbitals brings, so the crystal may be unstable against one.", "The strongest bonds, judged by their lengths, form separate C₉H₄O₄Cl₆ groups, and the shortest contact between those is H–O at 1.56 Å. Between atoms other than H it is O–O at 2.56 Å.", "No moments survive from a start with parallel spins.", "The band gap is indirect, from Γ to the zone-boundary point k = (0.5, 0, 0). The least direct gap lies at a point near k = (0.11, 0, 0.44). Here k is in the reciprocal axes of the conventional cell."]}, "run_times": {"relaxation_and_ground_state": ["The learned potential PET-MAD, first guess at the structure, which DFT may not use (46 atoms): 28 s on 4 vCPUs (AMD EPYC).", "r²SCAN+rVV10 single point, 2 runs (46 atoms, 12 k-points, spin-polarised): 16 to 18 s each on 16 vCPUs.", "r²SCAN+rVV10 relaxation, 4 runs (46 atoms): from 17 s (12 k-points, 4 steps) to 38 s (12 k-points, 11 steps) on 16 vCPUs (AMD EPYC), summing to 1.8 min.", "r²SCAN+rVV10 single point with band energies, 2 runs (46 atoms, 18 k-points): 26 s (bands at 37 k-points) and 35 s (bands at 69 k-points) on 16 vCPUs.", "Together these used 56 vCPU-minutes."]}}